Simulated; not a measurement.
{"formula": "Rb2Al2Sb2O7", "space_group": "P-3m1", "property": "band gap", "method": {"name": "HSE06, without phonons or spin–orbit coupling, but for the values that name the coupling", "program": "dft"}, "notes": ["HSE06's band edges were sought on its k-mesh, at points where the ground state's bands lie at or near their edges, and where its own levels pointed to a narrower gap. So a place that symmetry doesn't fix is usually taken from those bands, and is only rough.", "The change that spin–orbit coupling makes to the gap is from HSE06 made self-consistent with it.", "Coordinates of k are in the reciprocal axes of the conventional cell."], "values": {"band_gap_eV": 4.64, "gap_type": "indirect", "valence_top_at": "near k = (0.19, 0.03, 0)", "conduction_bottom_at": "K", "least_direct_gap_eV": 4.82, "least_direct_gap_at": "K", "band_gap_with_spin_orbit_eV": 4.64, "least_direct_gap_with_spin_orbit_eV": 4.81}, "structure": {"cell": {"a": 5.686, "c": 8.399}, "sites": [["Rb", "2d", "1/3", "2/3", 0.4071], ["Al", "2c", 0, 0, 0.2037], ["Sb", "2d", "1/3", "2/3", 0.848], ["O", "1a", 0, 0, 0], ["O", "6i", 0.1679, 0.8321, 0.7202]], "relaxed_in": "r²SCAN", "starting_structure": "a calculated one from the Materials Project"}, "ground_state": {"method": "r²SCAN", "program": "dft", "energy_above_hull_meV_per_atom": 0, "band_gap_eV": 3.96, "band_gap_with_spin_orbit_eV": 3.96, "magnetic_order": "none"}, "notes_on_the_results": {"on_the_method": {"known_error": "In our tests on crystals other than halides to which it gave 4 to 6 eV, HSE06 missed 14 measured band gaps by 0.4 eV on average, nearly always too narrow, and 28 edges of absorption by as much, either way."}}, "run_times": {"this_property": ["HSE06 single point with band energies, 2 runs (13 atoms): 12 s (18 k-points, bands at 1 k-point) and 20 s (36 k-points, bands at 5 k-points) on 16 vCPUs (AMD EPYC).", "HSE06+SOC single point with band energies (13 atoms, 18 k-points, bands at 1 k-point): 53 s on 16 vCPUs (AMD EPYC).", "Together these used 23 vCPU-minutes."]}}